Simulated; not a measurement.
{"material": "amorphous Si₅₇Al₁₈B₁₈P₇ oxide", "family": "silicate glasses and oxynitrides", "design": {"base": "Si", "second": "Al", "second_percent": 18, "third": "B", "third_percent": 18, "fourth": "P", "fourth_percent": 7, "nitrogen": 0}, "nominal_atomic_percent": {"Al": 6.3, "B": 6.3, "O": 64.97, "P": 2.45, "Si": 19.96}, "method": "One cell of this glass, which learned potentials quenched from the melt and DFT then relaxed. One cell's values scatter about the glass's. Springs kept the hot anions from pairing. So fast a quench leaves more disorder than a real glass has, and the composition may really crystallise or unmix. VASP then calculated the cells in r²SCAN+rVV10 at one k-point, without spin. A cell counts as relaxed if no force is over 0.15 eV/Å. A learned potential proposes how the ions follow a strain or a field, and directions in which it slides are pinned. That can leave one cell's modulus a fifth too high. The moduli are Voigt's averages, an upper bound. Neighbours are counted within 1.32 times the cation's usual distance to its three nearest anions, and their means are over the cations. The mean bond length averages each kind of bond's median. The formation energy is from the elements' crystals and molecules, whose runs had their own cutoff and k-meshes, with no correction. The electrons' responses are plain r²SCAN's. The spectrum is of independent electrons on a finer mesh, with the empty bands raised by HSE06's shift. Tauc's line is fitted where α is 30,000 to 200,000 per cm, and no gap is given where it ends well below the cells' lowest transitions. The index is at 633 nm, from ε∞ in a finite field, with that spectrum's dispersion.", "check_against_measurements": {"summary": "Against measurements on dense films and bulk glasses of oxides and oxynitrides, this method's mean error, and its root-mean-square error in a change, were: density 1% low and 5% (45 cases); Young's modulus 18% low and 21% (29 cases); index 1% high and 3% (34 cases); dielectric constant κ 3% low and 37% (76 cases); Tauc gap 13% low and 23% (31 cases, and 1 with no value). Over amorphous materials of all sorts, they were 1% high and 2% for 50 bond lengths, and 1% high and 13% for 53 coordination numbers. No formation energy or thermal conductivity was compared.", "properties": {"density": {"bar": "met", "least_change_taken_as_resolved": "12%"}, "Young's modulus": {"bar": "missed, with an error in a change of 21% (23% among films), against a bar of 11% and 64% for predicting no change", "least_change_taken_as_resolved": "26%"}, "refractive index": {"bar": "missed, with an error in a change of 4.1% among films, against a bar of 3.5% and 19% for predicting no change", "least_change_taken_as_resolved": "7%"}, "dielectric constant κ": {"bar": "missed, with an error in a change of 37% (45% among films), against a bar of 15% and 90% for predicting no change", "least_change_taken_as_resolved": "57%"}, "Tauc gap": {"bar": "missed, with an error in a change of 23%, against a bar of 9% and 39% for predicting no change", "least_change_taken_as_resolved": "26%"}, "mean bond length": {"bar": "missed, with an error in a change of 2.7% among films, against a bar of 2% and 22% for predicting no change", "least_change_taken_as_resolved": "4%"}, "mean coordination number": {"bar": "missed, with an error in a change of 13% (15% among films), against a bar of 10% and 69% for predicting no change", "least_change_taken_as_resolved": "17%"}}}, "atoms_in_the_cell": {"Al": 6, "B": 7, "O": 67, "P": 3, "Si": 20}, "density_g_per_cm3": 2.17, "youngs_modulus_gpa": 53.803, "mean_coordination": 3.806, "mean_bond_length_angstrom": 1.597, "formation_energy_ev_per_atom": -2.859, "static_dielectric_constant": 3.899, "refractive_index": 1.468, "tauc_gap_ev": 7.332, "bulk_modulus_gpa": 34.92, "shear_modulus_gpa": 21.639, "electronic_dielectric_constant": 2.131, "hse06_gap_between_levels_at_gamma_ev": 6.268, "failures": [], "structure_from_the_learned_potential": {"cubic_cell_side_angstrom": 11.442, "positions_angstrom": {"Al": [[4.927, 1.823, 1.798], [10.037, 5.112, 5.413], [2.929, 9.641, 2.606], [9.657, 9.13, 9.739], [11.371, 8.897, 4.359], [1.878, 1.234, 1.16]], "B": [[10.126, 2.535, 9.76], [1.173, 5.917, 6.643], [7.885, 1.449, 5.747], [5.746, 2.32, 9.294], [10.012, 2.33, 5.542], [4.91, 4.529, 8.694], [2.018, 1.912, 8.277]], "O": [[3.629, 10.373, 7.301], [11.401, 2.256, 5.607], [9.29, 6.183, 6.484], [2.445, 5.494, 6.686], [4.817, 5.358, 7.623], [10.39, 3.943, 1.006], [0.728, 0.877, 11.432], [7.955, 9.206, 9.454], [1.492, 9.73, 3.858], [0.352, 4.84, 6.076], [3.47, 4.452, 2.176], [2.65, 2.133, 9.475], [3.625, 7.274, 10.565], [9.814, 7.999, 11.083], [2.221, 11.294, 2.24], [10.963, 6.848, 1.677], [9.513, 2.824, 8.574], [6.972, 1.056, 4.822], [0.463, 7.265, 3.949], [8.626, 0.313, 2.954], [10.156, 9.493, 3.286], [0.709, 7.068, 7.039], [4.283, 9.504, 3.578], [2.301, 6.498, 1.233], [2.279, 3.303, 4.871], [11.307, 9.264, 6.01], [5.56, 9.27, 5.859], [1.694, 2.361, 2.563], [6.125, 7.6, 3.873], [5.852, 5.069, 3.219], [5.544, 9.069, 8.488], [2.13, 0.894, 4.571], [4.017, 2.081, 3.381], [5.552, 3.322, 1.251], [11.23, 3.376, 10.073], [1.422, 4.107, 0.41], [1.01, 7.971, 11.081], [5.143, 1.267, 9.922], [9.25, 1.208, 5.583], [11.256, 5.699, 10.793], [10.128, 5.582, 3.717], [10.403, 8.38, 8.378], [7.085, 2.47, 9.386], [6.933, 5.709, 5.573], [6.055, 0.664, 2.306], [5.019, 3.184, 8.501], [10.172, 11.041, 1.069], [6.266, 7.291, 10.252], [11.237, 0.369, 3.353], [4.389, 6.082, 5.12], [10.587, 10.585, 10.007], [4.886, 5.011, 9.962], [0.953, 5.097, 2.852], [9.793, 1.531, 10.581], [7.216, 7.176, 7.807], [1.69, 3.003, 7.503], [2.981, 8.968, 1.066], [7.663, 4.569, 7.847], [1.74, 0.659, 7.817], [1.375, 9.451, 8.199], [6.858, 10.073, 3.751], [3.761, 7.755, 7.06], [5.203, 5.991, 0.854], [9.415, 3.528, 5.454], [7.469, 2.081, 6.882], [3.032, 11.02, 9.805], [3.542, 1.351, 0.478]], "P": [[11.324, 4.242, 11.366], [11.31, 6.209, 3.021], [2.584, 2.209, 3.815]], "Si": [[2.51, 7.729, 0.2], [5.681, 9.112, 4.252], [10.691, 0.256, 11.123], [5.87, 6.117, 4.445], [3.895, 6.216, 6.641], [3.584, 1.042, 10.254], [9.971, 10.957, 2.656], [5.02, 6.432, 10.745], [7.957, 3.007, 8.118], [1.277, 11.325, 3.604], [4.647, 9.124, 7.17], [6.821, 8.209, 9.013], [1.084, 3.3, 6.053], [0.185, 8.599, 7.432], [11.078, 7.193, 0.037], [7.096, 0.193, 3.43], [2.073, 4.99, 1.647], [7.777, 5.94, 6.958], [5.079, 4.725, 1.847], [2.397, 10.674, 8.306]]}}, "structure_relaxed_by_dft": {"cubic_cell_side_angstrom": 11.454, "positions_angstrom": {"Al": [[4.929, 1.827, 1.799], [10.05, 5.117, 5.418], [2.91, 9.663, 2.605], [9.668, 9.118, 9.762], [11.412, 8.913, 4.37], [1.876, 1.248, 1.168]], "B": [[10.149, 2.53, 9.758], [1.174, 5.924, 6.65], [7.902, 1.453, 5.759], [5.753, 2.328, 9.304], [10.036, 2.329, 5.538], [4.905, 4.537, 8.691], [2.024, 1.918, 8.294]], "O": [[3.624, 10.385, 7.314], [11.428, 2.257, 5.63], [9.305, 6.182, 6.498], [2.448, 5.503, 6.676], [4.821, 5.363, 7.615], [10.425, 3.852, 1.007], [0.729, 0.884, 11.452], [7.969, 9.204, 9.461], [1.504, 9.764, 3.881], [0.352, 4.848, 6.078], [3.477, 4.464, 2.186], [2.652, 2.138, 9.497], [3.626, 7.297, 10.58], [9.807, 7.974, 11.092], [2.216, 11.323, 2.25], [10.98, 6.843, 1.678], [9.525, 2.858, 8.587], [6.981, 1.054, 4.841], [0.514, 7.3, 3.917], [8.629, 0.305, 2.974], [10.2, 9.516, 3.295], [0.704, 7.07, 7.055], [4.276, 9.489, 3.552], [2.296, 6.499, 1.222], [2.285, 3.318, 4.872], [11.33, 9.264, 6.024], [5.525, 9.252, 5.849], [1.702, 2.378, 2.57], [6.145, 7.61, 3.864], [5.858, 5.073, 3.219], [5.557, 9.087, 8.48], [2.147, 0.914, 4.574], [4.024, 2.103, 3.382], [5.548, 3.322, 1.24], [11.266, 3.354, 10.085], [1.435, 4.098, 0.408], [0.993, 7.93, 11.06], [5.145, 1.28, 9.941], [9.269, 1.208, 5.594], [11.232, 5.658, 10.835], [10.162, 5.639, 3.742], [10.418, 8.38, 8.4], [7.094, 2.488, 9.4], [6.945, 5.724, 5.571], [6.063, 0.679, 2.316], [5.027, 3.191, 8.506], [10.185, 11.083, 1.089], [6.263, 7.292, 10.243], [11.247, 0.393, 3.373], [4.401, 6.122, 5.12], [10.608, 10.557, 10.058], [4.863, 5.026, 9.959], [0.952, 5.104, 2.848], [9.818, 1.503, 10.551], [7.216, 7.189, 7.803], [1.708, 3.008, 7.509], [2.91, 8.988, 1.066], [7.662, 4.582, 7.848], [1.733, 0.662, 7.84], [1.373, 9.459, 8.219], [6.841, 10.094, 3.767], [3.75, 7.76, 7.089], [5.202, 5.995, 0.845], [9.443, 3.53, 5.424], [7.493, 2.097, 6.891], [3.037, 11.034, 9.82], [3.541, 1.355, 0.489]], "P": [[11.348, 4.2, 11.387], [11.347, 6.232, 3.025], [2.594, 2.227, 3.818]], "Si": [[2.492, 7.734, 0.192], [5.671, 9.113, 4.241], [10.711, 0.248, 11.142], [5.881, 6.128, 4.438], [3.897, 6.227, 6.641], [3.587, 1.046, 10.277], [9.987, 10.983, 2.674], [5.014, 6.439, 10.75], [7.966, 3.023, 8.13], [1.276, 11.359, 3.622], [4.635, 9.13, 7.175], [6.825, 8.219, 9.013], [1.097, 3.309, 6.062], [0.188, 8.6, 7.451], [11.074, 7.166, 0.033], [7.095, 0.197, 3.444], [2.08, 4.991, 1.646], [7.784, 5.951, 6.96], [5.088, 4.727, 1.842], [2.392, 10.689, 8.323]]}}, "run_times": ["melt and quench on the learned potential PET-MAD-S 1.6 (with VASP's single points, to correct its pressure), 6 runs (97 to 103 atoms): 5,346 to 6,908 s each on 4 vCPUs (AMD EPYC).", "r²SCAN+rVV10 relaxation in VASP, 6 runs (97 to 103 atoms): 314 to 917 s each on 16 vCPUs (AMD EPYC).", "r²SCAN response to a field in VASP, 4 runs (97 to 103 atoms): 1,144 to 1,418 s each on 16 vCPUs (AMD EPYC).", "r²SCAN response to a field in VASP (again, by damped steps, as the Born charges had missed their sum rule), 4 runs (97 to 103 atoms): 1,527 to 3,704 s each on 16 vCPUs (AMD EPYC).", "r²SCAN+rVV10 force constants in VASP, 4 runs (97 to 103 atoms): 449 to 873 s each on 16 vCPUs (AMD EPYC).", "r²SCAN+rVV10 elastic constants in VASP, 6 runs (97 to 103 atoms): 696 to 1,535 s each on 16 vCPUs (AMD EPYC, Intel Xeon).", "HSE06 levels in VASP, 4 runs (97 to 103 atoms): 148 to 195 s each on 16 vCPUs (AMD EPYC, Intel Xeon).", "r²SCAN optical spectrum in VASP, 4 runs (97 to 103 atoms): 435 to 654 s each on 16 vCPUs (AMD EPYC, Intel Xeon)."]}